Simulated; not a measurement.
{"formula": "YAu2Si", "space_group": "Pnma", "property": "electric field gradients and quadrupole couplings", "method": {"name": "r²SCAN", "program": "dft", "known_error": "These runs use's own PAW data, which differ from the ground state's."}, "notes": ["The gradients are for atoms at rest. Vzz is the tensor's principal value of largest size. A coupling is the size of eQVzz/h, for the isotope's tabulated quadrupole moment Q (Stone, IAEA, INDC(NDS)-0833, 2021). A site's number counts its element's sites in the structure's order.", "Spin–orbit coupling is left out, which can move the gradients at and beside Au. In our tests it moved some heavy elements' by next to nothing, and Bi's in Bi₂Se₃ by over half."], "caution": "Some of these results are doubtful; see the notes after them.", "structure": {"cell": {"a": 6.782, "b": 4.393, "c": 10.214}, "sites": [["Y", "4c", 0.2352, 0.25, 0.1616], ["Au", "4c", 0.3041, 0.25, 0.4561], ["Au", "4c", 0.4585, 0.25, 0.877], ["Si", "4c", 0.0807, 0.25, 0.855]], "relaxed_in": "r²SCAN", "starting_structure": "a guess, made by putting other elements into another crystal's structure, and relaxing or resizing it with learned potentials"}, "values": {"sites": {"Y": {"Vzz_1e21_V_per_m2": 3.01, "asymmetry": 0.15}, "Au1": {"Vzz_1e21_V_per_m2": 13.0, "asymmetry": 0.3, "Vzz_axis": "at 82° to its shortest bond (to Si)", "isotope": "197Au", "quadrupole_coupling_size_MHz": 171, "highest_NQR_line_MHz": 87.0}, "Au2": {"Vzz_1e21_V_per_m2": 15.7, "asymmetry": 0.81, "Vzz_axis": "along b", "isotope": "197Au", "quadrupole_coupling_size_MHz": 208, "highest_NQR_line_MHz": 115}, "Si": {"Vzz_1e21_V_per_m2": 1.85, "asymmetry": 0.74}}}, "ground_state": {"method": "r²SCAN", "program": "dft", "energy_above_hull_meV_per_atom": 0, "magnetic_order": "none"}, "notes_on_the_results": {"notes": ["By Löwdin's projections in the DFT code, Au1's d orbitals hold 9.56 electrons, and dxy + dx²−y² − (dxz + dyz)/2 − dz² is −0.04, with z along the axis of Vzz; Au2's d orbitals hold 9.59 electrons, and dxy + dx²−y² − (dxz + dyz)/2 − dz² is −0.04, with z along the axis of Vzz. These counts move charge from anions to cations, so they compare only between sites with like neighbours, and to about 0.03 electron. A positive imbalance makes Vzz more positive, but uneven p orbitals, which aren't counted, often outweigh it.", "The gradient at Au1 and Au2 is less sure than the known error says. Those of linear gold(I) were 11 to 38% too small, and those of square-planar gold(III) up to 1.9 mm/s off, most of all where the measured one is near zero.", "At Y and Si, a coarser mesh of k-points may change the gradient by up to a quarter, or by 0.04 × 10²¹ V/m² where it is small.", "Where the asymmetry is near 1, Vzz's sign and axis say little.", "The remaining notes are on the crystal's structure and ground state.", "Learned potentials relaxed some other structures of this formula and put them higher, and DFT didn't calculate them, so one may still be lower."]}, "run_times": {"this_property": ["r²SCAN single point with electric field gradients (16 atoms, 616 k-points): 2.8 min on 4 vCPUs (Intel Xeon).", "r²SCAN single point with electric field gradients on a coarser k-mesh as a check (16 atoms, 288 k-points): 86 s on 4 vCPUs (Intel Xeon).", "r²SCAN single point (16 atoms, 288 k-points): 31 s on 16 vCPUs (Intel Xeon).", "Together these used 25 vCPU-minutes."]}}